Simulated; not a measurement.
{"series": "Loss of NMe2 from Sn(NMe2)ₙ as a radical, in the gas", "what_changes": "the number of ligands, n", "about": "These values are gathered from the members' own records, and the series may have further members that aren't given here. A pair of members is compared in the methods that have both. The methods disagree on it if two put it in opposite orders, each by more than any stated margin, and it's otherwise too close to tell if one is within that margin. Signs are counted likewise. A percentage is null where the mean size is within the margin. Agreement between methods doesn't show that they're right.", "quantities": [{"quantity": "the reaction's enthalpy at 298 K, in kJ/mol", "methods_and_checks": ["Single points, in Gaussian bases, on PBE0-D3(BJ) structures, with shared vibrational and spin–orbit terms. CCSD(T) is in a triple-zeta basis, with MP2's correction to quadruple zeta. A member may never have been made. The check that follows covers only the members that are marked as within it. On 36 measured main-group bond enthalpies (nearly all to H, halogens or alkyls, and none of them to Ga or In), ωB97M-V is off by a mean of 10 kJ/mol (3.1%), and passes the marks that were set beforehand."], "members": [{"member": "Sn(NMe2)4", "ωB97M-V": 238.3, "PBE0-D3(BJ)": 210.8, "r²SCAN-D4": 179.6, "ωB97M(2)": 243.9, "CCSD(T)": 243.3}, {"member": "Sn(NMe2)3", "ωB97M-V": 77.8, "PBE0-D3(BJ)": 82.8, "r²SCAN-D4": 87.0, "ωB97M(2)": 80.4, "CCSD(T)": 78.2}, {"member": "Sn(NMe2)2", "ωB97M-V": 247.1, "PBE0-D3(BJ)": 236.6, "r²SCAN-D4": 229.8, "ωB97M(2)": 256.1, "CCSD(T)": 252.1}, {"member": "Sn(NMe2)", "note": "Sn has a degenerate ground state, whose spin–orbit lowering (about 31 kJ/mol to first order) is treated only roughly, and may be missed in part or wholly. Every method shares that error.", "ωB97M-V": 227.5, "PBE0-D3(BJ)": 226.3, "r²SCAN-D4": 224.6, "ωB97M(2)": 239.5, "CCSD(T)": 235.9}], "agreement": {"margin": 4.0, "all methods": {"on_each_member's_sign": {"agree": 4, "disagree": 0}, "on_each_pair's_order": {"agree": 5, "disagree": 1}}, "PBE0-D3(BJ) against ωB97M-V": {"on_each_member's_sign": {"agree": 4, "disagree": 0}, "on_each_pair's_order": {"agree": 5, "disagree": 1}, "mean_difference": -8.55, "mean_absolute_difference_as_percent_of_the_mean_size": 5.6, "mean_absolute_difference_in_changes_between_members_as_percent_of_their_mean_size": 20.6}, "r²SCAN-D4 against ωB97M-V": {"on_each_member's_sign": {"agree": 4, "disagree": 0}, "on_each_pair's_order": {"agree": 5, "disagree": 1}, "mean_difference": -17.4, "mean_absolute_difference_as_percent_of_the_mean_size": 11.1, "mean_absolute_difference_in_changes_between_members_as_percent_of_their_mean_size": 42.0}, "ωB97M(2) against ωB97M-V": {"on_each_member's_sign": {"agree": 4, "disagree": 0}, "on_each_pair's_order": {"agree": 6, "disagree": 0}, "mean_difference": 7.3, "mean_absolute_difference_as_percent_of_the_mean_size": 3.7, "mean_absolute_difference_in_changes_between_members_as_percent_of_their_mean_size": 6.1}, "CCSD(T) against ωB97M-V": {"on_each_member's_sign": {"agree": 4, "disagree": 0}, "on_each_pair's_order": {"agree": 6, "disagree": 0}, "mean_difference": 4.7, "mean_absolute_difference_as_percent_of_the_mean_size": 2.4, "mean_absolute_difference_in_changes_between_members_as_percent_of_their_mean_size": 4.6}}}, {"quantity": "the length of the bond that breaks, in Å", "methods_and_checks": ["Relaxed in PBE0-D3(BJ), in the DFT code. On 33 measured gas-phase bond lengths, PBE0-D3(BJ) is off by a mean of 0.009 Å (0.5%), and passes the marks that were set beforehand."], "members": [{"member": "Sn(NMe2)4", "PBE0-D3(BJ)": 2.023}, {"member": "Sn(NMe2)3", "PBE0-D3(BJ)": 2.069}, {"member": "Sn(NMe2)2", "PBE0-D3(BJ)": 2.044}, {"member": "Sn(NMe2)", "PBE0-D3(BJ)": 2.028}]}]}